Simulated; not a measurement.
{"formula": "MgSc2S4", "space_group": "Fd-3m", "property": "Seebeck coefficient against doping and temperature", "of": {"carriers": "electrons"}, "method": {"name": "Boltzmann equation at a constant relaxation time, on r²SCAN's bands with spin–orbit coupling", "program": "The DFT code and BoltzTraP2 26.3.1", "known_error": "In our only tests with gaps over 1 eV in r²SCAN, on three oxides and TiCoSb, whose gaps reach 2.2 eV, it fell short of all 14 measured coefficients, typically by a third."}, "notes": ["BoltzTraP2 interpolated the bands from 42 k-points that symmetry leaves distinct, and misses further points near the edges by about 1 meV.", "Each mass is that of one parabolic band with as many electrons and the same conductivity or Seebeck coefficient.", "While one sign of carrier conducts, the coefficient depends on how the relaxation time changes with energy, and not on its length. The second set of values has scattering in proportion to the density of states, which in doped crystals missed measurements by more, nearly always falling short, and sometimes had the wrong sign.", "Doping only moves the Fermi level in the static crystal's bands, which is crude at 10²¹ per cm³. Phonon drag and polarons are left out, and whether the crystal can be so doped or so heated isn't calculated.", "The remaining notes are on the crystal's structure and ground state.", "The gap in r²SCAN is typically 20 to 30% too narrow, by our tests."], "structure": {"origin_choice": 2, "cell": {"a": 10.663}, "sites": [["Mg", "8a", 0.125, 0.125, 0.125], ["Sc", "16d", 0.5, 0.5, 0.5], ["S", "32e", 0.2577, 0.2577, 0.2577]], "relaxed_in": "r²SCAN", "starting_structure": "a measured one from the Crystallography Open Database"}, "values": {"net_doping_per_cm3": [1e+18, 1e+19, 1e+20, 1e+21], "seebeck_coefficient_microvolt_per_K": {"300 K": [-452, -264, -135, -50], "600 K": [-602, -407, -231, -96], "900 K": [-681, -484, -294, -132]}, "seebeck_coefficient_with_scattering_by_density_of_states_microvolt_per_K": {"300 K": [-369, -181, -46, -22], "600 K": [-485, -290, -124, -46], "900 K": [-565, -369, -187, -67]}, "conductivity_over_relaxation_time_1e18_per_ohm_m_s": {"300 K": [0.041, 0.4, 3.6, 33], "600 K": [0.037, 0.36, 3.5, 32], "900 K": [0.034, 0.34, 3.3, 31]}, "fermi_level_above_the_conduction_band_bottom_eV": {"300 K": [-0.07, 0.0, 0.09, 0.28], "600 K": [-0.21, -0.08, 0.05, 0.27], "900 K": [-0.38, -0.2, -0.01, 0.25]}, "conductivity_mass_in_electron_masses": {"300 K": [0.69, 0.71, 0.77, 0.85], "600 K": [0.77, 0.77, 0.8, 0.88], "900 K": [0.83, 0.83, 0.84, 0.92]}, "seebeck_mass_in_electron_masses": {"300 K": [0.73, 0.76, 1.1, 1.7], "600 K": [1.2, 1.2, 1.3, 1.7], "900 K": [1.4, 1.4, 1.5, 1.7]}, "highest_power_factor_over_relaxation_time_1e10_W_per_m_K2_s": {"300 K": 9.4, "600 K": 30, "900 K": 53}, "doping_at_that_power_factor_per_cm3": {"300 K": 4e+20, "600 K": 7e+20, "900 K": 1e+21}, "seebeck_coefficient_at_that_power_factor_microvolt_per_K": {"300 K": -84, "600 K": -111, "900 K": -134}, "with_a_coefficient_of_at_least_100_microvolt_per_K": {"highest_power_factor_over_relaxation_time_1e10_W_per_m_K2_s": {"300 K": 9.1}, "doping_at_that_power_factor_per_cm3": {"300 K": 3e+20}, "seebeck_coefficient_at_that_power_factor_microvolt_per_K": {"300 K": -101}}, "gap_of_these_bands_eV": 1.96}, "ground_state": {"method": "r²SCAN", "program": "dft", "energy_above_hull_meV_per_atom": 0, "magnetic_order": "none"}, "notes_on_the_results": {"notes": ["The bands have a gap of 1.96 eV, against a gap of 1.99 eV without spin–orbit coupling.", "Within 0.3 eV of their bottom, the conduction bands have minima at Γ (one valley) and at Γ (one valley, shared by 2 bands, 0.10 eV higher).", "The highest power factor is sought among the dopings of 10¹⁷ to 10²¹ per cm³ that give the coefficient the carriers' own sign, and leave the Fermi level within 0.5 eV of the gap. At 300 K its coefficient is under 100 μV/K in size, so the carriers' own conduction of heat would leave a poor thermoelectric."]}, "run_times": {"this_property": ["r²SCAN+SOC single point with band energies, 3 runs (14 atoms, 3×3×3 k-mesh): from 7 s (bands at 10 k-points) to 19 s (bands at 50 k-points) on 16 vCPUs (AMD EPYC), summing to 34 s.", "BoltzTraP2, band interpolation and Boltzmann transport (14 atoms, 12 bands, 42 irreducible k-points): 3 s on 4 vCPUs (Intel Xeon).", "BoltzTraP2, band interpolation and search for valleys (14 atoms, 12 bands, 42 irreducible k-points): 2 s on 4 vCPUs (Intel Xeon).", "Together these used 9.4 vCPU-minutes."]}}